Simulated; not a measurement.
{"formula": "Ba2NdSbO6", "space_group": "Fm-3m", "property": "orbital make-up of the electronic states", "method": {"name": "r²SCAN, with Löwdin's projections of the states", "program": "our DFT code", "known_error": "In our tests on 61 crystals, our DFT code and VASP agreed within 0.05 eV on a centre and 1 point on a share nine times in ten, but another choice of orbitals often changes a share by 10 to 60% of itself, and typically moves a centre by 0.1 eV, or by 0.3 for an early metal's d and 0.7 for a metal's p."}, "notes": ["Our DFT code projects the states on free atoms' orbitals, made orthogonal by Löwdin's method, and our own script averages over energy, so counts and shares are approximate.", "A shell's centre is the mean energy of the middle 80% of its filled states, over all its element's atoms, and its marks are the means around their 10% and 90% points. Its count includes its share of the bonds, so a formally empty shell has one too.", "What a shell has below the lowest energy that is counted, as in the 2s bands of N, O and F, is left out, so its count can be short.", "Energies are from the valence-band top, and states are counted down to −12 eV, or −17 for Ba 5p and Sb 5s. A shell may have gaps between its marks, so its centre is a mean and needn't be a level. Weight in a distant band can pull a mark far out, and the centre too.", "The shares of the highest filled and the lowest empty state are means over any states that are degenerate with them. Those within 0.3 eV can differ, since a flatter band nearby can outweigh that state.", "The rest of the states lies in shells that aren't named, such as most elements' outer s, or in no orbital, as between the atoms. At the lowest empty state it is so large that the named shells are a poor description. Most metals' empty p shells aren't projected on, so their neighbours' counts and shares take in part of that weight.", "The empty d shell of Ba is projected on for the shares, and not for the counts.", "The d shells of Ba and Nd are wide enough to take in part of the neighbours' states, so their weight in the filled states can be too high.", "These states are calculated without spin–orbit coupling, which would split Ba 5p and Sb 5p.", "The remaining notes are on the crystal's structure and ground state.", "Nd is calculated as trivalent, with its 4f electrons held in the core, so their moment and levels are left out. Its PAW file is pslibrary's, regenerated with an added f projector that was set by agreement with VASP.", "The gap in r²SCAN is usually too narrow, but the 4f levels that are left out, above all Pr's and Tb's, can really lie inside a wide gap, and make the real one narrower still.", "The ground state's values with spin–orbit coupling are our DFT code's without it, plus the changes that VASP finds in r²SCAN, since our DFT code can't add it with our PAW files that hold 4f electrons in the core."], "caution": "The crystal's structure or ground state is in some doubt; see the notes after the results.", "structure": {"cell": {"a": 8.6}, "sites": [["Ba", "8c", 0.25, 0.25, 0.25], ["Nd", "4a", 0, 0, 0], ["Sb", "4b", 0.5, 0.5, 0.5], ["O", "24e", 0.2688, 0, 0]], "relaxed_in": "r²SCAN", "starting_structure": "a calculated one from the Materials Project"}, "values": {"filled_shells": {"Ba 5p": {"electrons_per_atom": 5.9, "centre_eV": -10.98, "lower_mark_eV": -11.1, "upper_mark_eV": -10.8}, "Nd 5d": {"electrons_per_atom": 1.5, "centre_eV": -2.36, "lower_mark_eV": -6.5, "upper_mark_eV": -1.1}, "Sb 5s": {"electrons_per_atom": 0.7, "centre_eV": -7.01, "lower_mark_eV": -10.0, "upper_mark_eV": -6.7}, "Sb 5p": {"electrons_per_atom": 1.1, "centre_eV": -3.84, "lower_mark_eV": -4.2, "upper_mark_eV": -3.2}, "O 2p": {"electrons_per_atom": 5.1, "centre_eV": -1.57, "lower_mark_eV": -4.1, "upper_mark_eV": -0.4}}, "shares_within_0.3_eV_of_the_valence_band_top_percent": {"O 2p": 96, "Ba 5d": 2, "the rest": 1}, "shares_within_0.3_eV_of_the_conduction_band_bottom_percent": {"Sb 5s": 22, "O 2p": 18, "Ba 5d": 13, "Nd 5d": 8, "the rest": 39}, "shares_of_the_highest_filled_state_percent": {"O 2p": 99, "the rest": 1}, "shares_of_the_lowest_empty_state_percent": {"Sb 5s": 16, "O 2p": 16, "the rest": 68}}, "ground_state": {"method": "r²SCAN", "program": "our DFT code", "energy_above_hull_meV_per_atom": 5, "magnetic_order_without_4f_moments": "none"}, "notes_on_the_results": {"notes": ["The highest energy at which Ba 5p holds most of the states is −10.82 eV, and the next band begins 3.40 eV above that.", "The remaining notes are on the crystal's structure and ground state.", "The crystal lies 5 meV per atom above another structure of this formula, one from the Materials Project in space group R-3."]}, "run_times": {"this_property": ["Our DFT code, r²SCAN single point with density of states, 2 runs (10 atoms, 5×5×5 k-mesh, 11×11×11 k-mesh for the density of states): 6 to 8 s each on 16 vCPUs (AMD EPYC).", "Of these, the runs added for the analysis of the shells (methods run: r²SCAN) used 96 vCPU-seconds.", "Of these, the runs added for the analysis of the band edges (methods run: r²SCAN) used 2.1 vCPU-minutes.", "A calculation may also rest on runs that weren't added for it."]}}